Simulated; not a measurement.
{"formula": "Rb4Cu3PuCl12", "space_group": "Fmmm", "property": "orbital make-up of the electronic states", "method": {"name": "r²SCAN+U+rVV10 (U = 3 eV on Cu), with Löwdin's projections of the states", "program": "our DFT code", "known_error": "In our tests on eleven compounds of Cr to Ni, VASP's U, which acts on other orbitals than our DFT code's, gave the d states 1 to 9 points more of the valence edge, in one made the lowest empty state another band's, and moved the d states' centre up by up to 0.4 eV and the anion's p down by up to 0.6 in the five where those were compared, while another choice of orbitals often changes a share by 10 to 60% of itself."}, "notes": ["Our DFT code projects the states on free atoms' orbitals, made orthogonal by Löwdin's method, and our own script averages over energy, so counts and shares are approximate.", "A shell's centre is the mean energy of the middle 80% of its filled states, over all its element's atoms, and its marks are the means around their 10% and 90% points. Its count includes its share of the bonds, so a formally empty shell has one too.", "Energies are from the Fermi level, and states are counted down to −12 eV, or −17 for Rb 4p, Pu 6d and Cl 3p. A shell may have gaps between its marks, so its centre is a mean and needn't be a level. Weight in a distant band can pull a mark far out, and the centre too.", "The U lowers the filled states of the shell that it acts on and raises the empty ones, so these figures depend on its size.", "In reality the 5f states of Pu are much changed by spin–orbit coupling and by correlation, which are left out, so their figures are only a rough guide.", "Densities of states are of both spins, and are converged to about 5%, except beside narrow peaks and in dips. Those at the Fermi level are averaged over about 0.1 eV, so beside a steep edge they take in its tail.", "The empty d shell of Rb isn't projected on, though those of Ca, Sr and Ba are. So the other atoms' figures take in part of that weight, and can read up to about a fifth higher than they would beside one of those three.", "The rest of the states lies in shells that aren't named, such as most elements' outer s, or in no orbital, as between the atoms. Most metals' empty p shells aren't projected on, so their neighbours' counts and shares take in part of that weight.", "The d shell of Pu is wide enough to take in part of the neighbours' states, so its weight in the filled states and at the Fermi level can be too high.", "These states are calculated without spin–orbit coupling, which would split Rb 4p.", "The remaining notes are on the crystal's structure and ground state.", "A partly filled 5f shell has several states in r²SCAN, and a calculation can end in one that is up to 0.1 eV per atom above the lowest, with another gap and another ranking of the magnetic orders. An order of the 5f electrons can distort a crystal far more here than it really does: in our tests it strained a cubic one by 3.5%.", "r²SCAN puts the filled 5f levels of plutonium too high and the empty ones too low, which can close a gap, and then makes its magnetic order unreliable.", "The ground state's two gaps alone don't show whether spin–orbit coupling has inverted the bands.", "r²SCAN+U+rVV10 can choose the wrong magnetic order, or give one to a crystal that really has none."], "caution": "The crystal's structure or ground state is in some doubt; see the notes after the results.", "values": {"filled_shells": {"Rb 4p": {"electrons_per_atom": 6.0, "centre_eV": -10.26, "lower_mark_eV": -10.4, "upper_mark_eV": -10.2}, "Cu 3d": {"electrons_per_atom": 9.6, "centre_eV": -2.54, "lower_mark_eV": -4.5, "upper_mark_eV": -1.0}, "Pu 6d": {"electrons_per_atom": 2.3, "centre_eV": null, "lower_mark_eV": null, "upper_mark_eV": -3.0}, "Pu 5f": {"electrons_per_atom": 5.1, "centre_eV": -1.87, "lower_mark_eV": -3.9, "upper_mark_eV": -0.8}, "Cl 3p": {"electrons_per_atom": 5.5, "centre_eV": -3.14, "lower_mark_eV": -5.0, "upper_mark_eV": -1.5}}, "states_at_the_fermi_level_per_eV_per_atom": 0.074, "mean_states_per_eV_per_atom_in_ranges_from_the_fermi_level": {"−1.5 to 0 eV": 0.5, "−0.3 to 0 eV": 0.14, "0 to 0.3 eV": 0.33, "0 to 1.5 eV": 0.17}, "shares_at_the_fermi_level_percent": {"Pu 5f": 70, "Cl 3p": 17, "Cu 3d": 10, "the rest": 3}, "states_at_the_fermi_level_per_eV_per_atom_of_its_element": {"Cu 3d": 0.052, "Pu 6d": 0.001, "Pu 5f": 1.04, "Cl 3p": 0.021}}, "structure": {"cell": {"a": 10.274, "b": 13.985, "c": 14.076}, "sites": [["Rb", "8d", 0.25, 0, 0.25], ["Rb", "8e", 0.25, 0.25, 0], ["Cu", "4a", 0, 0, 0], ["Cu", "8c", 0, 0.25, 0.25], ["Pu", "4b", 0, 0, 0.5], ["Cl", "8f", 0.25, 0.25, 0.25], ["Cl", "8g", 0.2499, 0, 0], ["Cl", "16m", 0, 0.12, 0.1191], ["Cl", "16m", 0, 0.1291, 0.3681]], "relaxed_in": "r²SCAN+U+rVV10 (U = 3 eV on Cu)", "starting_structure": "a calculated one from the Alexandria database"}, "ground_state": {"method": "r²SCAN+U+rVV10", "program": "our DFT code", "energy_above_hull_meV_per_atom": 41, "magnetic_order": "ferrimagnetic"}, "notes_on_the_results": {"notes": ["Part of Pu 6d lies far down, among the s bands, which pull its lower mark down to −16.1 eV, and can pull its centre too, which comes out at −7.21 eV, so neither is given as a value.", "Within 1.5 eV of the Fermi level the density of states, per eV and atom and averaged over about 0.1 eV, is highest (1.72) at the lower end of that range. Unaveraged, it is under 0.002, as in a gap or a very light band, from about +0.87 to +1.43 eV.", "The remaining notes are on the crystal's structure and ground state.", "The crystal's structure is within 0.1 Å of space group I4/mmm.", "The crystal's relaxation began in space group Im-3m with 20 atoms in the primitive cell, and didn't keep that symmetry.", "The ground state's moments on plutonium are the spins alone, without the orbital moments that spin–orbit coupling brings. The real moments on plutonium, and their order, may be quite different, or they may vanish.", "Against the structure on which the magnetic orders were first compared, the lowest one's relaxation strains the crystal by up to 2.7% and shifts atoms by up to 0.11 Å.", "The electrons with a U may settle in several states, and this is the lowest that a search found in this cell.", "The crystal comes out as a metal with its U, which suits insulators: a U favours moments, and an order of charges or orbitals that would open a gap can be missed."]}, "run_times": {"this_property": ["Our DFT code, r²SCAN+U+rVV10 single point with density of states (40 atoms, 75 k-points, 320-point k-mesh for the density of states, spin-polarised): 11 min on 16 vCPUs (Intel Xeon)."]}}